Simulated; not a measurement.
{"fragment": "IrF", "formula": "IrF", "covered_by": "F*, 6 in the cell, or 5.5 a nm²", "face": "Ir(211)", "about": "Part of a network of reactions for the thermal atomic layer deposition of Ir on itself. The slab was cut from the crystal at rev-vdW-DF2's lattice (a = 3.859 Å), and is 8.5 Å thick, with its lowest 50% of atoms held. It has (111) terraces three atoms wide, between (100) steps. In rev-vdW-DF2's tests of this slab with Cl, CO and an adatom, a finer k-mesh than the energies' moved an energy of adsorption by up to 0.008 eV (0.4%), a wider cell (where the site was the same) by 0.009 eV (0.5%), and more held layers by 0.02 eV (1.2%), where the percentages are of those energies' mean size.", "method": "Plane-wave PAW DFT in our DFT code. rev-vdW-DF2 made the structures and vibrations, from starts that learned potentials proposed, and r²SCAN+rVV10, optB88-vdW and RPBE are single points on those structures. optB88-vdW is close kin to rev-vdW-DF2, so their agreement shows little. RPBE has no dispersion, so it binds large fragments too weakly, to the slab and to each other. A star marks what is adsorbed. Energies are electronic, with no zero-point energy unless they say so. PET-MAD ran with D3 dispersion. The slab is Ir72, with its lowest 36 atoms held, in a cell of 1.09 nm² by 25 Å, with a dipole correction. Its k-mesh is 2×2 shifted for structures and 3×3 shifted for energies, which are extrapolated from a Gaussian smearing of 0.2 eV. Each energy had a search for lower electronic states. rev-vdW-DF2's also tested for a magnet, and the other methods have spin only where it found one. In a bond or a structure the slab's atoms are marked (s) and the layer's (l), and z is from the slab's highest atom under the layer alone. Atoms count as bonded within 1.22 times the sum of their covalent radii plus 0.1 Å, and hollows of different stacking aren't told apart. Wavenumbers are with the slab held still, so by the reduced mass the stretch of a bond to one of its atoms is too low, by up to about half where that atom is much the lighter. The layer is held still too, so the stretch of a heavy atom's bond to one of its light atoms can be several times too low. The layer's copies are spectators, and whatever the equation names is added to them. Every structure has that same count, which stay whole on the slab but are arranged anew, and its energy is taken against the layer alone, as its own search arranged it, which needn't be the lowest way. What is added can squeeze the spectators into the rest of a small cell, which can cost more than on a wide face at this coverage. Only a metal atom that is added, bare or in a complex, may bond to spectators, and not if one of its ligands is their like. Any other bond to one counts as another species, and so as another step. Whether such a layer would form, or last at a process's temperature, isn't tested here.", "the_layer_alone_in_rev-vdW-DF2": {"copies_by_their_bonds": {"F to 1 Ir": 6}}, "known_errors": ["Against 9 binding energies of H, O and small molecules on Ru, Rh and Ir, derived from measurements, the mean absolute error was 0.33 eV (29% of the mean size) in rev-vdW-DF2, 0.49 (43%) in r²SCAN+rVV10, 0.33 (29%) in optB88-vdW and 0.29 (25%) in RPBE. In rev-vdW-DF2, all of them were too strong. RPBE's error is mostly that of NH₃ and two alkanes, which it binds too weakly or not at all. In rev-vdW-DF2, 7 differences between them of over 0.2 eV (0.61 on average) were 25% off, and 100% had the right sign. So rev-vdW-DF2 missed our pass mark (0.2 eV and 25%, with differences under 50% off and 85% right in sign). Trends between faces are barely tested. No measured case had a halogen, a precursor or a large ligand, or was on Mo or a compound.", "In all 26 whole reactions that were checked against tabulated enthalpies (of metal halides, carbonyls and RuO₄), all four methods put the way from the gaseous precursor to the film too far uphill, by a mean 1.6 to 1.9 eV a molecule (47% to 57% of the mean size). Their spread doesn't show this error, and how it's shared among the steps is unknown.", "That check is of clean faces. Among spectators only two values were checked, water's binding among O on Ru and CO's barrier to burning among O on Rh (with 0.44 of a layer, against the measured 0.5), and the mean absolute error was 0.18 eV (20% of the mean size) in rev-vdW-DF2, 0.33 (37%) in r²SCAN+rVV10, 0.18 (21%) in optB88-vdW and 0.27 (30%) in RPBE. These are too few for a pass.", "A lower arrangement may exist. A fragment that is no step's reactant has seldom had such a start.", "Of 161 random states and tops on covered faces, a search twice as long from another seed found one lower by over 0.1 eV for 29 (18%), by 1.12 eV at most, and only a higher one for 25. It found one for 1 of the 2 that had none.", "In 14 random cases with no spin in the narrower cells, VASP's r²SCAN+rVV10 gave the saddles' heights over their two ends within 0.008 eV of this program's on average (1.0% of their mean size), and 0.04 eV at worst."], "search": "The learned potential PET-MAD relaxed 68 starts, and then 32 changes to the lowest. Some were set aside, as it bonded to a spectator (13 starts); one of the slab's atoms left its site (1 start). Another learned potential relaxed the lowest again. DFT relaxed 5 of the proposed structures.", "reaction": "Ir(solid) + HF(g) → IrF* + 0.5 H2(g)", "its_energy_eV": {"covered": {"rev-vdW-DF2": 0.55, "r²SCAN+rVV10": 0.46, "optB88-vdW": 0.45, "RPBE": 0.72, "range": "0.27 eV, 50% of their mean size (0.10 eV without RPBE)", "signs": "agree"}, "clean": {"rev-vdW-DF2": -0.24, "r²SCAN+rVV10": -0.35, "optB88-vdW": -0.31, "RPBE": -0.16}}, "rise_from_the_clean_face_eV": {"rev-vdW-DF2": 0.79, "r²SCAN+rVV10": 0.81, "optB88-vdW": 0.76, "RPBE": 0.88, "range": "0.12 eV, 15% of their mean size (0.05 eV without RPBE)", "signs": "agree"}, "in_rev-vdW-DF2": {"bonded": "Ir to 5 Ir", "bonded_on_the_clean_face": "Ir to 5 Ir", "bonds_to_the_slab_Å": {"Ir1–Ir(s)": [2.56, 2.56, 2.68, 2.68, 2.69]}, "own_bonds_Å": {"Ir1–F2": 1.87}, "bader_charge_e": -0.01, "bader_charges_e": {"Ir1": 0.47, "F2": -0.48}, "work_function_eV": {"the_layer_alone": 7.31, "with_it": 7.5}, "wavenumbers_cm-1": "56 63 92 125 146 631", "to_the_nearest_spectators_Å": ["Ir1–F(l) 3.27", "Ir1–F(l) 3.27", "Ir1–F(l) 4.51"], "structure_Å": "Ir1 0.00 0.00 0.74; F2 0.11 0.13 2.60; Ir(s) 1.12 -0.82 -1.42; Ir(s) -1.03 0.93 -1.42; Ir(s) 1.42 1.74 -0.75; Ir(s) -2.44 -0.84 0.02; Ir(s) -0.33 -2.56 0.02; F(l) -2.82 -1.21 1.86; F(l) -0.62 -3.01 1.86; F(l) -4.20 1.27 1.80"}, "run_times": ["a search for a fragment's layers with the learned potential PET-MAD (98 atoms): 3,313 s on 16 vCPUs (AMD EPYC).", "anneals by molecular dynamics, and relaxations with a learned potential, and not DFT (78 atoms): 125 s on one shared H100.", "relaxations with a learned potential, and not DFT, 2 runs (78 to 80 atoms): 1 s each on one shared H100.", "rev-vdW-DF2 relaxation of a slab in our DFT code, 9 runs (78 to 80 atoms): 56 to 339 s each on 16 vCPUs (AMD EPYC, Intel Xeon).", "rev-vdW-DF2 single point on a slab in our DFT code, with a search for lower electronic states, 3 runs (78 to 80 atoms): 77 to 451 s each on 16 vCPUs (AMD EPYC, Intel Xeon).", "a search for a fragment's poses with the learned potential PET-MAD (74 atoms): 228 s on 16 vCPUs (Intel Xeon).", "a search for a fragment's poses among spectators with the learned potential PET-MAD (80 atoms): 199 s on 16 vCPUs (Intel Xeon).", "r²SCAN+rVV10 single point on a slab in our DFT code, with a search for lower electronic states, 2 runs (78 to 80 atoms): 157 to 254 s each on 16 vCPUs (AMD EPYC, Intel Xeon).", "optB88-vdW single point on a slab in our DFT code, with a search for lower electronic states, 2 runs (78 to 80 atoms): 73 to 208 s each on 16 vCPUs (AMD EPYC, Intel Xeon).", "RPBE single point on a slab in our DFT code, with a search for lower electronic states, 2 runs (78 to 80 atoms): 38 to 66 s each on 16 vCPUs (AMD EPYC).", "rev-vdW-DF2 force constants of an adsorbate by finite differences in our DFT code (80 atoms): 249 s on 16 vCPUs (AMD EPYC)."]}